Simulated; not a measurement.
{"formula": "K2CaCu6O2(AsO4)4", "space_group": "C2", "property": "refractive index and optical absorption", "method": {"name": "r²SCAN by independent particles, moved to HSE06's gap, without excitons, local fields, phonons or spin–orbit coupling", "program": "dft", "known_error": "We have no test on magnets, and in our tests on 54 other crystals with direct gaps over 1.2 eV, it missed the refractive index measured below the gap by 3% on average."}, "notes": ["The onsets share the error of HSE06's gap. In our tests on nine magnetic oxides of copper, HSE06's gap was always wider than the measured one, by 1.4 eV on average.", "The remaining notes are on the crystal's structure and ground state.", "r²SCAN can choose the wrong magnetic order, or give one to a crystal that really has none."], "caution": "Some of these results are doubtful; see the notes after them.", "values": {"refractive_index_at_long_wavelengths": 1.81, "electronic_permittivity": 3.29, "refractive_index_at_589_nm": 1.86, "refractive_index_at_589_nm_by_polarisation": {"at 46° from b": 1.84, "at 44° from b": 1.85, "at 18° from a": 1.9}, "birefringence_at_long_wavelengths": 0.045, "birefringence_at_589_nm": 0.055, "abbe_number": 21, "onset_of_direct_absorption_at_1_per_μm_eV": 3.68, "onset_above_band_gap_eV": 0.17, "onset_of_direct_absorption_at_10_per_μm_eV": 3.82, "direct_absorption_at_589_nm_per_μm": 0, "efficiency_of_an_ideal_solar_cell_0.5_μm_thick_by_direct_absorption_percent": 0.7}, "structure": {"cell": {"a": 17.356, "b": 5.657, "c": 8.571, "beta": 92.89}, "sites": [["K", "4c", 0.2042, 0, 0.7926], ["Ca", "2a", 0, 0.0576, 0], ["Cu", "2b", 0, 0.3, 0.5], ["Cu", "2b", 0, 0.7861, 0.5], ["Cu", "4c", 0.0831, 0.5218, 0.23], ["Cu", "4c", 0.1771, 0.4604, 0.5253], ["As", "4c", 0.0898, 0.5161, 0.8501], ["As", "4c", 0.1461, 0.004, 0.3514], ["O", "4c", 0.0169, 0.3345, 0.7799], ["O", "4c", 0.0634, 0.7992, 0.8467], ["O", "4c", 0.0743, 0.0372, 0.4821], ["O", "4c", 0.0735, 0.5494, 0.4557], ["O", "4c", 0.11, 0.3987, 0.0301], ["O", "4c", 0.1123, 0.8666, 0.1882], ["O", "4c", 0.1707, 0.4806, 0.75], ["O", "4c", 0.1759, 0.2849, 0.3204], ["O", "4c", 0.2166, 0.8421, 0.4451]], "relaxed_in": "r²SCAN", "starting_structure": "a calculated one from the Materials Cloud three-dimensional crystals database, as copied in the data set Massive Atomic Diversity"}, "ground_state": {"method": "r²SCAN", "program": "dft", "energy_above_hull_meV_per_atom": 6, "magnetic_order": "antiferromagnetic"}, "notes_on_the_results": {"notes": ["Every transition is moved up by 2.46 eV, which makes the least direct gap 3.54 eV, as in HSE06. The band gap in HSE06 is 3.51 eV, and without phonons nothing is absorbed between the two.", "The transition across r²SCAN's least direct gap is forbidden or nearly so: its Kane energy 2|p|²/m is under 0.01 eV. No transition at that point up to 3.0 eV higher has a mean Kane energy of 1 eV.", "Some polarisation reaches 1 per μm at 3.56 eV, and at 3.81 eV all of them do, a spread of 0.25 eV. The first polarisation lies at 6° from c and the last at 25° from c, 25° apart. In between, the strongest absorption falls back to 0.93 per μm, at 3.66 eV.", "Up to 11 eV, the mean ε₂, smoothed by 0.1 eV, has peaks of 2.0 at 4.4 eV and 1.9 at 7.1 eV.", "The shift exceeds the gap that it corrects, so the strength of the absorption near the edge is uncertain. Where that absorption is strong, the index is uncertain too, even at long wavelengths. In a magnet one shift for all transitions is crude, and those within an ion's own shell, which colour many such crystals, are missing.", "The remaining notes are on the crystal's structure and ground state.", "Without a U, the gap in r²SCAN of a compound with moments on an open d shell can be several times too narrow."]}, "run_times": {"this_property": ["HSE06 single point (62 atoms, 8 k-points, spin-polarised): 2.0 min on 32 vCPUs (AMD EPYC).", "r²SCAN single point with independent-particle optics (62 atoms, 60 k-points, 501 bands, k·p interpolation between the k-points, spin-polarised): 13 min on 16 vCPUs (AMD EPYC).", "r²SCAN single point with independent-particle optics (62 atoms, 60 k-points, 1 k-point for the optics, 88 empty bands, spin-polarised): 22 min on 16 vCPUs (AMD EPYC).", "Together these used 10 vCPU-hours."]}}